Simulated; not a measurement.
{"formula": "SrSO4", "space_group": "Pnma", "property": "the elastic constants, and the bulk, shear and Young's moduli", "method": {"name": "small strains, starting from the crystal as relaxed in revTPSS", "program": "VASP 6.6.1", "run_in": "revTPSS", "as_run": ["VASP strained the relaxed crystal, in revTPSS."], "in_general": "The cell is strained slightly along each independent direction, its atoms are relaxed, and the elastic constants are read from the stresses, in the ground state's own method and magnetic order. The moduli are Hill's means for a dense polycrystal at 0 K. They say how a perfect crystal gives at first, and nothing of when it yields or breaks. Our DFT code, VASP or ABINIT gives the forces and stresses, and our own scripts fit the constants to them. Outside our DFT code they also relax the atoms, and they correct VASP's stress for its cutoff."}, "notes": ["VASP strained the relaxed crystal, in revTPSS."], "caution": "Some of these results are doubtful; see the notes after them.", "values": {"bulk_modulus_in_GPa": null, "shear_modulus_in_GPa": null, "Young's_modulus_in_GPa": null}, "structure": {"cell": {"a": 8.407, "b": 5.367, "c": 6.91}, "sites": [["Sr", "4c", 0.1845, 0.25, 0.1568], ["S", "4c", 0.0627, 0.25, 0.684], ["O", "4c", 0.1952, 0.25, 0.5415], ["O", "4c", 0.4051, 0.25, 0.9091], ["O", "8d", 0.0782, 0.024, 0.8108]], "relaxed_in": "revTPSS", "starting_structure": "a measured one from the Crystallography Open Database"}, "notes_on_the_results": {"notes": ["Stiffness: a strain of about 1% moves atoms by up to 0.22 Å, too far for the stresses to be taken as linear in it, so there are no reliable elastic constants. The crystal is very soft along that motion, or unstable. Atoms of the site O2 move furthest, one of them roughly along [02−1], under the strain ε₁ = +1%, ε₄ = +1.5% (x along a and y in the plane of a and b).", "A linear fit to the stresses all the same gives, in GPa, C₁₁ = 103, C₁₂ = 43.1, C₁₃ = 46.5, C₂₂ = 88.2, C₂₃ = 33.3, C₃₃ = 112, C₄₄ = −8.5, C₅₅ = 39.0, C₆₆ = 21.1 (atoms relaxed under strains of about 1%, x along a and y in the plane of a and b). By those the crystal would be mechanically unstable. These numbers may be far off, and don't count as results."]}, "run_times": {"this_calculation": ["The learned potential PET-OMat, finite-difference Hessian to precondition DFT's relaxation, 6 runs (24 atoms): 9 to 15 s each on 4 vCPUs (Intel Xeon), summing to 70 s.", "VASP, revTPSS relaxation in a fixed cell for the elastic constants, 6 runs (24 atoms, 72 k-points): from 6.5 min (4 steps) to 40 min (17 steps) on 16 vCPUs, summing to 1.9 h.", "Together these used 30 vCPU-hours."]}}